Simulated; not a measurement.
{"formula": "Pt2NiGe", "space_group": "I4/mcm", "property": "optical response and colour of a metal", "method": {"name": "r²SCAN", "program": "dft", "known_error": "In our tests on 21 metals, its reflectance near 633 nm missed the measured one by 4 percentage points in the median, but by 19 to 28 in copper, TiN and AuAl₂, and in an earlier test by 38 in VN."}, "notes": ["The spectrum is that of independent particles, without local fields or spin–orbit coupling. The free electrons' damping isn't calculated, but taken as 0.1 eV. The transitions between bands are smeared by 0.1 eV, and their lifetimes, which would smooth peaks and dips, are left out.", "A reflectance is a flat surface's at normal incidence, and the colour is that of its mirror reflection in daylight. They and ε are means over polarisations. The film is free-standing and has that mean ε, and the sunlight is AM1.5G. The sphere is far smaller than the wavelength, and a value for a range is a mean over photon energy.", "These are the figures of the magnetic order that is given, and can change much with that order. The plasma energy and colour can be far off if the moments are false.", "The lowest plasmon is taken as the first energy at which ε₁ rises through zero with an ε₂ under 2, or under 5 if that zero is sharp. The strongest peak of energy loss can lie far higher. Over 8 eV ε₁ often grazes zero, so the plasmon can be many eV wide, and another zero could have counted. Its energy hasn't been tested against measurement."], "caution": "The crystal's structure or ground state is in some doubt; see the notes after the results.", "values": {"unscreened_plasma_energy_of_free_electrons_eV": 1.65, "least_unscreened_plasma_energy_over_polarisations_eV": 1.35, "polarisation_of_plasmon_and_onset": "across c", "lowest_plasmon_eV": 15.99, "interband_onset_eV": null, "reflectance_percent": {"450 nm": 60, "550 nm": 67, "633 nm": 65, "650 nm": 64}, "permittivity_at_633_nm": {"ε1": 5.2, "ε2": 46}, "interband_ε2": {"0.5 eV": 35, "0.75 eV": 30, "1 eV": 35, "1.25 eV": 34, "1.5 eV": 42, "2 eV": 46, "3 eV": 16, "5 eV": 8.6}, "colour_CIELAB": {"L*": 85, "a*": -2, "b*": 5, "C*": 5}, "sunlight_absorbed_by_an_opaque_piece_percent": 39, "daylight_through_a_10_nm_film_percent": 11, "width_of_hyperbolic_range_eV": 0.0, "absorption_of_a_small_sphere_in_water_um2_per_um3": {"400 to 700 nm": 11, "700 to 1350 nm": 2.2}, "mean_interband_ε2_from_800_to_2500_nm": 35}, "structure": {"cell": {"a": 5.477, "c": 7.443}, "sites": [["Pt", "8h", 0.2238, 0.7238, 0], ["Ni", "4a", 0, 0, 0.25], ["Ge", "4b", 0, 0.5, 0.25]], "relaxed_in": "r²SCAN", "starting_structure": "a calculated one from the Open Quantum Materials Database"}, "ground_state": {"method": "r²SCAN", "program": "dft", "energy_above_hull_meV_per_atom": 54, "magnetic_order": "antiferromagnetic"}, "notes_on_the_results": {"notes": ["The free electrons' plasma energy is 1.65 eV (1.8 across c and 1.3 along c). The plasmon is given for light polarised across c, where the crystal conducts best. That polarisation's ε₁ first rises through zero at 0.17 eV, but with an ε₂ of 95 that is too damped to count as a plasmon. The lowest zero that is sharp, or has little loss, is the plasmon at 15.99 eV.", "Up to 8 eV, the mean ε₂ of the transitions between bands has a local peak of 47 at 1.8 eV. For light polarised across c, the ε₂ of the transitions between bands is already over 1 at 0.3 eV, the lowest energy that is looked at, so no onset is given. A clear window, in which it stays under 1 just above the plasmon, is looked for only where the plasmon lies under 5 eV.", "At 633 nm, depending on the polarisation, it reflects 64% across c and 66% along c, a contrast of 2 points.", "The absorption of a small sphere of it in water has no strong, clear peak between 0.5 and 5 eV, but rises to 58 μm² per μm³ by 5 eV. The sphere's plasmon needs ε₁ near −3.5 and a small ε₂.", "From 5.49 eV to 6.08 eV, ε₁ is negative for one polarisation and positive for another, and that is the widest of several such stretches. But to count as hyperbolic it has to be larger in size than ε₂ in both, and no such range is 0.05 eV wide. Within that stretch it comes nearest at 5.77 eV, where ε is −0.45 + 7.6i across c and 0.41 + 7.1i along c.", "The remaining notes are on the crystal's structure and ground state.", "Another structure of this formula, one from the Materials Project in space group Fmmm, lies 38 meV per atom below the crystal.", "Only some starts reach its moments, and DFT often gives such a metal moments that the real one lacks, so this one's may not be real."]}, "run_times": {"this_property": ["r²SCAN single point with independent-particle optics (8 atoms, 9×9×9 k-mesh, 66 empty bands, spin-polarised): 43 min on 4 vCPUs (AMD EPYC)."]}}